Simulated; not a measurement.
{"material": "amorphous SiO₂/largely crystalline HfO₂ with an oxide layer of 75% La and 25% Zr", "family": "dipole layers between amorphous silica and largely crystalline hafnia", "design": {"dopant": "La", "codopant": "Zr", "share": 25}, "added_cations_1e14_per_cm2": {"La": 5.44, "Zr": 1.81}, "method": "Learned potentials made this structure. NEP89 quenched the two films, and PET-MAD relaxed them, and then, with every mass set to 25 u, melted the middle of the stack at 5000 K, held it at 3200 K for 4.5 ps, cooled it to 1400 K in 9 ps and then to 100 K, and relaxed it. r²SCAN at 500 eV (PAW, Γ point, dipole correction) then relaxed it for up to 12 steps, towards 0.12 eV/Å. Atoms tagged 0 stayed where the potentials put them, and those tagged 2 moved as one body. The undoped stacks' and crystalline oxides' values were calculated beforehand in the DFT code, with the same PAW files. A threshold shift is the vacuum step of a blank, which is the same stack with a layer of HfO₂, less this stack's.", "check_against_measurements": "This method missed its check: for six elements, differences between mean shifts were 0.32 V off, where 0.25 was allowed and predicting no change gives 0.44. That supports a large change's direction, and not its size. The other quantities are unchecked. No measured shift was compared for Zr.", "limits": "There is no silicon channel, gate metal or fixed charge, and the layer was put at the interface by hand. The potentials have no explicit long-range electrostatics. PET-MAD's energies favour large dipoles more than r²SCAN's do, so it probably exaggerates differences between layers. The slab's free faces can set its gap. The melt's height is fixed by an assumed volume for each oxide, which the added thickness mostly repeats.", "note": "This is one small glass. Its step scatters from glass to glass by 0.6 to 1.2 V, depending on the layer, so only the mean of many is a prediction. A state's shares are as the DFT code divides it among the atoms, and another division would give other shares.", "zero_of_the_shifts": "The blank only adds HfO₂ to HfO₂, which should shift nothing, yet its vacuum step lies 0.26 ± 0.05 V from that of the stack with no layer, for an unknown cause. So the zero of these shifts is unsure by about that much, and those from the blank were mostly more negative than the measured ones.", "threshold_shift_of_all_cells_V": {"mean": -0.582, "standard_error": 0.071, "cells": 128, "mean_from_the_stack_with_no_layer": -0.317}, "r2SCAN": {"vacuum_step_hafnia_less_silica_eV": 0.074, "slab_gap_eV": 3.869, "highest_filled_state_shares": {"Si": 0.01, "O": 0.96, "Hf": 0.02, "La": 0.01, "Zr": 0.0}, "lowest_empty_state_shares": {"Si": 0.32, "O": 0.68, "Hf": 0.0, "La": 0.0, "Zr": 0.0}, "threshold_shift_V": -1.602, "largest_force_left_eV_per_angstrom": 0.555, "dopants": {"La": {"effective_coordination_number": 5.7, "oxygen_bond_angstrom": 2.452, "share_of_its_oxygens_on_Si": 0.3, "share_of_its_oxygens_on_Hf": 0.61}, "Zr": {"effective_coordination_number": 4.96, "oxygen_bond_angstrom": 2.05, "share_of_its_oxygens_on_Si": 0.0, "share_of_its_oxygens_on_Hf": 0.91}}, "Si_O_Si_bridges": 41, "oxygens_on_one_Si": 13, "O_O_bonds": 0}, "structure_from_the_learned_potentials": {"cell_angstrom": [10.5, 10.5, 29.0], "elements": "Si O O O O O O O O O Si O Si O O Si Si Si O O O O Si O O O O O Si O O Si O O O Si Si O O O O O O O O Si O Si O O Si Si Si O Si Si Si Si O O Si O O Si O O O Si O O Si O O O Hf Hf Hf O O Hf Hf O O O O Hf O O O Hf O O Hf O O O Hf O O Hf Hf Hf O Hf O O O O Hf O Hf O O O Hf Hf O O O O Hf O Hf O Hf O O O O Hf O O O O O O O Hf O O O O Hf Hf O O O La O O Zr O La O La O La La Zr O O O La O O", "tags": "101111111000101100001001001001001111110001001000101111111000110011000111211211111111222211121212121221211221222221112122212122121222112111211222111111111111111111111", "positions_angstrom": [[7.707, 4.351, 12.639], [1.604, 3.578, 8.448], [8.83, 1.646, 9.579], [0.342, 2.721, 10.689], [5.206, 7.667, 12.588], [8.199, 9.725, 9.697], [9.356, 1.528, 12.429], [6.403, 3.45, 13.05], [5.766, 9.332, 10.15], [5.848, 6.997, 8.811], [1.526, 3.075, 6.915], [8.261, 9.441, 5.184], [9.303, 2.306, 11.036], [1.726, 1.472, 6.85], [7.24, 7.552, 14.319], [10.081, 6.633, 9.852], [8.939, 3.014, 5.83], [4.393, 4.19, 6.857], [9.164, 0.213, 7.307], [5.529, 4.785, 5.799], [4.525, 1.226, 10.152], [5.599, 0.946, 6.013], [9.341, 0.075, 5.689], [7.181, 5.86, 12.248], [7.541, 5.536, 7.368], [2.897, 3.779, 6.252], [1.948, 9.921, 15.1], [0.413, 10.182, 5.428], [8.28, 0.438, 8.628], [2.472, 7.649, 12.567], [4.138, 5.215, 8.09], [7.196, 8.347, 5.816], [10.401, 5.067, 9.804], [7.572, 8.53, 11.99], [1.758, 8.968, 10.349], [1.214, 8.32, 11.775], [1.769, 8.349, 8.831], [3.915, 4.05, 18.434], [1.435, 9.415, 7.668], [3.192, 10.084, 5.779], [8.231, 4.339, 5.127], [9.841, 0.025, 14.956], [5.116, 2.912, 7.553], [6.744, 0.899, 8.342], [8.499, 6.825, 9.491], [7.1, 5.345, 5.809], [7.702, 2.66, 6.854], [7.386, 6.855, 8.312], [0.045, 7.263, 11.289], [7.171, 6.848, 5.128], [1.057, 3.943, 9.935], [4.305, 6.548, 8.976], [0.505, 9.468, 14.494], [8.317, 3.623, 11.294], [5.129, 0.047, 9.368], [6.763, 7.324, 12.799], [7.154, 9.69, 10.969], [1.708, 10.411, 6.411], [7.702, 8.119, 7.346], [9.097, 1.572, 5.038], [3.762, 4.867, 11.302], [3.82, 9.87, 13.044], [4.488, 10.1, 8.008], [6.295, 1.896, 7.151], [0.527, 7.315, 8.72], [3.863, 5.05, 12.894], [5.653, 8.899, 5.834], [4.717, 10.113, 6.399], [10.487, 3.394, 6.341], [4.841, 3.779, 10.794], [3.852, 8.261, 13.284], [3.214, 7.663, 8.499], [4.665, 5.905, 23.961], [1.157, 5.913, 20.253], [5.443, 2.175, 11.752], [6.104, 9.408, 22.435], [2.4, 2.983, 16.732], [1.111, 7.555, 18.117], [9.409, 4.365, 19.399], [7.098, 0.634, 19.741], [2.446, 7.744, 19.667], [3.712, 6.03, 20.143], [0.255, 2.602, 16.743], [6.487, 5.82, 20.248], [2.223, 5.907, 23.91], [0.853, 2.407, 22.43], [9.916, 9.407, 23.961], [4.989, 0.658, 22.144], [3.68, 7.105, 17.818], [4.483, 3.962, 14.439], [0.272, 0.566, 18.705], [10.238, 7.657, 22.147], [5.011, 5.771, 18.611], [4.99, 7.656, 22.148], [6.272, 7.371, 18.178], [10.239, 4.158, 22.145], [3.479, 0.669, 14.555], [2.223, 2.407, 23.903], [2.998, 4.678, 15.639], [8.77, 4.156, 23.538], [6.107, 2.407, 22.44], [7.512, 3.949, 19.83], [9.916, 5.906, 23.961], [7.401, 7.852, 19.782], [3.365, 9.495, 19.165], [4.989, 4.156, 22.147], [2.265, 0.655, 21.948], [6.26, 2.455, 20.393], [0.854, 5.908, 22.435], [2.223, 9.411, 23.908], [3.517, 4.154, 23.536], [7.474, 2.41, 23.917], [7.517, 4.152, 21.954], [10.056, 5.605, 16.566], [2.514, 4.333, 19.873], [10.422, 5.892, 18.47], [7.517, 0.662, 21.954], [4.369, 2.392, 15.909], [7.516, 7.657, 21.953], [4.664, 9.406, 23.959], [3.517, 0.655, 23.533], [1.343, 4.256, 18.229], [6.104, 5.906, 22.437], [2.682, 1.559, 18.103], [3.518, 7.655, 23.537], [7.474, 9.41, 23.908], [6.081, 9.388, 20.3], [2.267, 4.158, 21.949], [1.132, 9.236, 20.36], [8.768, 7.656, 23.537], [9.918, 2.405, 23.958], [10.238, 0.656, 22.143], [6.643, 4.3, 18.053], [7.633, 1.96, 15.692], [4.665, 2.404, 23.962], [7.631, 9.289, 16.581], [6.821, 0.588, 11.714], [2.034, 0.473, 19.68], [7.474, 5.908, 23.91], [4.195, 2.139, 13.246], [8.406, 9.623, 19.407], [2.266, 7.656, 21.953], [0.854, 9.407, 22.433], [8.77, 0.656, 23.538], [5.14, 10.434, 15.419], [8.713, 4.446, 13.908], [8.915, 7.136, 18.713], [7.404, 10.159, 14.624], [1.28, 2.503, 20.276], [0.539, 9.343, 12.844], [10.349, 2.542, 18.648], [0.133, 8.093, 15.268], [2.104, 6.845, 15.897], [2.0, 2.13, 14.917], [5.063, 9.242, 17.37], [8.375, 2.108, 18.998], [9.736, 9.295, 17.496], [10.036, 2.387, 14.518], [6.211, 2.567, 16.828], [2.262, 4.422, 10.867], [6.003, 0.917, 18.091], [4.023, 6.262, 10.518], [7.948, 5.89, 15.779], [3.855, 7.81, 14.838], [6.006, 4.511, 15.565]]}, "structure_after_r2SCAN": {"cell_angstrom": [10.5, 10.5, 29.0], "elements": "Si O O O O O O O O O Si O Si O O Si Si Si O O O O Si O O O O O Si O O Si O O O Si Si O O O O O O O O Si O Si O O Si Si Si O Si Si Si Si O O Si O O Si O O O Si O O Si O O O Hf Hf Hf O O Hf Hf O O O O Hf O O O Hf O O Hf O O O Hf O O Hf Hf Hf O Hf O O O O Hf O Hf O O O Hf Hf O O O O Hf O Hf O Hf O O O O Hf O O O O O O O Hf O O O O Hf Hf O O O La O O Zr O La O La O La La Zr O O O La O O", "tags": "101111111000101100001001001001001111110001001000101111111000110011000111211211111111222211121212121221211221222221112122212122121222112111211222111111111111111111111", "positions_angstrom": [[7.79, 4.329, 12.583], [1.604, 3.578, 8.448], [8.872, 1.615, 9.541], [0.282, 2.719, 10.713], [5.296, 7.391, 12.293], [8.204, 9.684, 9.631], [9.423, 1.313, 12.377], [6.417, 3.642, 13.132], [5.751, 9.333, 10.12], [5.848, 6.997, 8.811], [1.526, 3.075, 6.915], [8.261, 9.441, 5.184], [9.294, 2.158, 11.04], [1.726, 1.472, 6.85], [7.284, 7.306, 14.063], [10.123, 6.617, 9.816], [8.939, 3.014, 5.83], [4.393, 4.19, 6.857], [9.164, 0.213, 7.307], [5.529, 4.785, 5.799], [4.658, 1.341, 10.1], [5.599, 0.946, 6.013], [9.341, 0.075, 5.689], [7.409, 5.774, 11.915], [7.541, 5.536, 7.368], [2.897, 3.779, 6.252], [2.328, 9.644, 14.893], [0.413, 10.182, 5.428], [8.28, 0.438, 8.628], [2.575, 7.548, 12.536], [4.138, 5.215, 8.09], [7.196, 8.347, 5.816], [10.4, 5.041, 9.809], [7.615, 8.479, 11.874], [1.907, 8.884, 10.279], [1.36, 8.253, 11.694], [1.824, 8.301, 8.759], [4.09, 3.39, 18.02], [1.435, 9.415, 7.668], [3.192, 10.084, 5.779], [8.231, 4.339, 5.127], [10.181, -0.143, 14.888], [5.116, 2.912, 7.553], [6.744, 0.899, 8.342], [8.545, 6.832, 9.447], [7.1, 5.345, 5.809], [7.702, 2.66, 6.854], [7.386, 6.855, 8.312], [0.137, 7.245, 11.235], [7.171, 6.848, 5.128], [1.046, 3.906, 9.947], [4.296, 6.554, 8.947], [0.83, 9.339, 14.358], [8.114, 3.322, 11.306], [5.126, 0.073, 9.366], [6.858, 7.154, 12.543], [7.161, 9.66, 10.895], [1.708, 10.411, 6.411], [7.702, 8.119, 7.346], [9.097, 1.572, 5.038], [3.748, 4.855, 11.285], [4.138, 9.684, 12.815], [4.488, 10.1, 8.008], [6.295, 1.896, 7.151], [0.588, 7.256, 8.671], [3.832, 5.012, 12.886], [5.653, 8.899, 5.834], [4.717, 10.113, 6.399], [10.487, 3.394, 6.341], [4.936, 3.903, 10.758], [4.058, 8.094, 13.109], [3.26, 7.661, 8.349], [4.98, 5.226, 23.593], [1.435, 5.315, 19.899], [5.714, 2.305, 11.62], [6.418, 8.729, 22.067], [2.617, 2.503, 16.514], [1.359, 6.944, 17.746], [9.582, 3.777, 18.991], [7.422, -0.086, 19.458], [2.765, 7.109, 19.251], [4.028, 5.435, 19.608], [0.478, 2.073, 16.544], [6.789, 5.14, 19.805], [2.538, 5.228, 23.542], [1.168, 1.728, 22.061], [10.23, 8.727, 23.593], [5.304, -0.022, 21.775], [3.873, 6.534, 17.336], [4.659, 3.934, 14.388], [0.615, -0.012, 18.405], [10.553, 6.978, 21.779], [5.249, 5.093, 17.851], [5.305, 6.977, 21.78], [6.523, 6.762, 17.746], [10.554, 3.478, 21.777], [3.8, 0.518, 14.271], [2.538, 1.728, 23.535], [2.973, 4.295, 15.458], [9.084, 3.476, 23.17], [6.421, 1.727, 22.072], [7.691, 3.275, 19.423], [10.23, 5.227, 23.593], [7.623, 7.14, 19.41], [3.677, 8.856, 18.727], [5.304, 3.476, 21.779], [2.58, -0.025, 21.58], [6.496, 1.741, 20.027], [1.169, 5.228, 22.067], [2.538, 8.731, 23.54], [3.832, 3.475, 23.167], [7.789, 1.73, 23.549], [7.832, 3.473, 21.586], [10.374, 5.128, 16.161], [2.839, 3.792, 19.553], [10.69, 5.263, 18.082], [7.832, -0.017, 21.586], [4.601, 2.23, 15.588], [7.831, 6.977, 21.585], [4.979, 8.727, 23.591], [3.832, -0.024, 23.165], [1.568, 3.642, 17.995], [6.418, 5.226, 22.069], [3.026, 0.905, 17.675], [3.833, 6.976, 23.168], [7.789, 8.731, 23.54], [6.369, 8.678, 19.96], [2.582, 3.479, 21.581], [1.477, 8.605, 19.973], [9.083, 6.977, 23.169], [10.232, 1.726, 23.59], [10.553, -0.023, 21.775], [6.785, 3.405, 17.642], [7.878, 1.523, 15.373], [4.979, 1.725, 23.594], [8.102, 8.511, 16.176], [6.918, 0.567, 11.62], [2.393, -0.144, 19.306], [7.789, 5.228, 23.542], [4.43, 2.044, 13.008], [8.717, 8.898, 19.152], [2.581, 6.977, 21.585], [1.169, 8.728, 22.065], [9.084, -0.023, 23.17], [5.542, 10.417, 15.245], [8.882, 4.38, 13.736], [9.12, 6.48, 18.228], [7.873, 9.793, 14.37], [1.628, 1.852, 19.938], [0.75, 9.356, 12.702], [10.615, 1.951, 18.446], [0.395, 7.885, 14.96], [2.248, 6.463, 15.44], [2.203, 1.774, 14.638], [5.191, 8.56, 16.837], [8.689, 1.401, 18.785], [10.134, 8.711, 17.326], [10.206, 2.291, 14.414], [6.342, 1.617, 16.544], [2.266, 4.297, 10.897], [6.352, 0.059, 17.778], [3.838, 6.256, 10.442], [8.154, 6.014, 15.768], [4.178, 7.66, 14.663], [5.778, 4.908, 15.715]]}, "run_times": ["melt and quench of 2 cells with the learned potential PET-MAD, 64 runs (165 atoms): 2,070 to 5,464 s each on 4 vCPUs (AMD EPYC, Intel Xeon).", "r²SCAN relaxation, 128 runs (165 atoms): 116 to 907 s each on 16 vCPUs (AMD EPYC, Intel Xeon).", "HSE06 single point, 4 runs (165 atoms): 551 to 879 s each on 16 vCPUs (AMD EPYC, Intel Xeon)."]}